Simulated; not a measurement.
{"step": "HCOOH* → CHOH* + O*", "covered_by": "CO*, 10 in the cell, or 9.9 a nm²", "face": "Rh(111)", "about": "Part of a network of reactions for the thermal atomic layer deposition of Rh on itself. The slab was cut from the crystal at rev-vdW-DF2's lattice (a = 3.811 Å), and is 6.6 Å thick, with its lowest 50% of atoms held. In rev-vdW-DF2's tests of this slab with Cl, CO and an adatom, a finer k-mesh than the energies' moved an energy of adsorption by up to 0.01 eV (0.6%), a wider cell (where the site was the same) by 0.04 eV (2.1%), and more held layers by 0.06 eV (3.0%), where the percentages are of those energies' mean size. The clean slab has no moment in rev-vdW-DF2, but r²SCAN+rVV10 has a magnetic state that is 3 meV an atom lower, which isn't used.", "method": "Plane-wave PAW DFT in our DFT code. rev-vdW-DF2 made the structures and vibrations, from starts that learned potentials proposed, and r²SCAN+rVV10, optB88-vdW and RPBE are single points on those structures. optB88-vdW is close kin to rev-vdW-DF2, so their agreement shows little. RPBE has no dispersion, so it binds large fragments too weakly, to the slab and to each other. A star marks what is adsorbed. Energies are electronic, with no zero-point energy unless they say so. PET-MAD ran with D3 dispersion. The slab is Rh64, with its lowest 32 atoms held, in a cell of 1.01 nm² by 25 Å, with a dipole correction. Its k-mesh is 2×2 shifted for structures and 3×3 shifted for energies, which are extrapolated from a Gaussian smearing of 0.2 eV. Each energy had a search for lower electronic states. rev-vdW-DF2's also tested for a magnet, and the other methods have spin only where it found one. In a bond or a structure the slab's atoms are marked (s) and the layer's (l), and z is from the slab's highest atom under the layer alone. Atoms count as bonded within 1.22 times the sum of their covalent radii plus 0.1 Å, and hollows of different stacking aren't told apart. Wavenumbers are with the slab held still, so by the reduced mass the stretch of a bond to one of its atoms is too low, by up to about half where that atom is much the lighter. The layer is held still too, so the stretch of a heavy atom's bond to one of its light atoms can be several times too low. The layer's copies are spectators, and whatever the equation names is added to them. Every structure has that same count, which stay whole on the slab but are arranged anew, and its energy is taken against the layer alone, as its own search arranged it, which needn't be the lowest way. What is added can squeeze the spectators into the rest of a small cell, which can cost more than on a wide face at this coverage. Only a metal atom that is added, bare or in a complex, may bond to spectators, and not if one of its ligands is their like. Any other bond to one counts as another species, and so as another step. Whether such a layer would form, or last at a process's temperature, isn't tested here. Each reactant and product is at its lowest found, in a cell of its own with the whole layer.", "the_layer_alone_in_rev-vdW-DF2": {"copies_by_their_bonds": {"C to 3 Rh": 6, "C to 2 Rh": 2, "C to 1 Rh": 2}}, "search": "The learned potential PET-MAD began 18 scans and 40 guesses with the bonds half made, tried tops in 64 further arrangements of the spectators, and refined the lowest. DFT tried 2 of its lowest paths, and a lower one may exist. Moves between sites, of the spectators too, are taken to be faster than the step.", "known_errors": ["Against 15 barriers of small molecules on Ru, Rh, Ir and NiAl, derived from measurements (three are those of functionals that match molecular beams, one of them RPBE), the mean absolute error was 0.41 eV (46% of the mean size) in rev-vdW-DF2, 0.50 (55%) in r²SCAN+rVV10, 0.35 (39%) in optB88-vdW and 0.16 (18%) in RPBE. On average rev-vdW-DF2 put the 7 from the gas 0.56 eV (77%) too low, the 5 splittings on the surface 0.29 eV (31%) too low and the 3 recombinations 0.28 eV (22%) too high. In rev-vdW-DF2, 29 differences between them of over 0.2 eV (0.87 on average) were 58% off, and 86% had the right sign. So rev-vdW-DF2 missed our pass mark (0.2 eV and 25%, with differences under 50% off and 85% right in sign). RPBE met it. Trends between faces are barely tested. No measured case had a halogen, a precursor or a large ligand, or was on Mo or a silicide.", "That check is of clean faces. Among spectators only two values were checked, water's binding among O on Ru and CO's barrier to burning among O on Rh (with 0.44 of a layer, against the measured 0.5), and the mean absolute error was 0.18 eV (20% of the mean size) in rev-vdW-DF2, 0.33 (37%) in r²SCAN+rVV10, 0.18 (21%) in optB88-vdW and 0.27 (30%) in RPBE. These are too few for a pass.", "A lower arrangement may exist. A fragment that is no step's reactant has seldom had such a start.", "Of 161 random states and tops on covered faces, a search twice as long from another seed found one lower by over 0.1 eV for 29 (18%), by 1.12 eV at most, and only a higher one for 25. It found one for 1 of the 2 that had none.", "In 14 random cases with no spin in the narrower cells, VASP's r²SCAN+rVV10 gave the saddles' heights over their two ends within 0.008 eV of this program's on average (1.0% of their mean size), and 0.04 eV at worst."], "outcome": "The top is a saddle that was converged on DFT's forces, with a negative curvature along its mode. DFT relaxations from its two sides gave the structures before and after it. Those could stop at 0.05 eV/Å, so either may be a shelf and no true minimum.", "top_above_the_reactants_eV": {"covered": {"rev-vdW-DF2": 1.98, "r²SCAN+rVV10": 2.02, "optB88-vdW": 2.02, "RPBE": 2.38, "range": "0.40 eV, 19% of their mean size (0.04 eV without RPBE)"}}, "top_above_the_free_molecule_eV": {"covered": {"rev-vdW-DF2": 1.09, "r²SCAN+rVV10": 0.84, "optB88-vdW": 1.05, "RPBE": 2.62, "range": "1.78 eV, 127% of their mean size (0.25 eV without RPBE)", "signs": "agree"}, "clean": {"rev-vdW-DF2": 0.29, "r²SCAN+rVV10": 0.11, "optB88-vdW": 0.27, "RPBE": 1.21}}, "top_above_the_products_eV": {"covered": {"rev-vdW-DF2": 0.89, "r²SCAN+rVV10": 1.1, "optB88-vdW": 0.94, "RPBE": 0.87, "range": "0.23 eV, 24% of their mean size (0.21 eV without RPBE)"}, "clean": {"rev-vdW-DF2": 0.84, "r²SCAN+rVV10": 0.92, "optB88-vdW": 0.81, "RPBE": 0.82}}, "reaction_energy_eV": {"covered": {"rev-vdW-DF2": 1.08, "r²SCAN+rVV10": 0.92, "optB88-vdW": 1.09, "RPBE": 1.51, "range": "0.59 eV, 51% of their mean size (0.17 eV without RPBE)", "signs": "agree"}}, "rise_of_the_top_from_the_clean_face_eV": {"rev-vdW-DF2": 0.8, "r²SCAN+rVV10": 0.74, "optB88-vdW": 0.78, "RPBE": 1.41, "range": "0.67 eV, 72% of their mean size (0.06 eV without RPBE)", "signs": "agree"}, "rates": {"about": "By transition-state theory, at kT/h over the highest in free energy of the top and the two sides, with no tunnelling, diffusion or count of equivalent paths. Where two fragments meet, a constant is per site, and is to be multiplied by both coverages. The adsorbate's atoms vibrate harmonically on a rigid slab, with imaginary modes and those under 50 cm⁻¹ raised to that, which understates the entropy of what is loosely bound. They leave out the layer's own vibrations and the entropy of its arrangements.", "°C": [200, 300, 400], "forward": {"rev-vdW-DF2_zero_point_change_to_the_top_eV": -0.06, "rev-vdW-DF2_prefactor_over_the_top_at_300_°C_per_s": "3.7e+11", "log10_rate_constant_per_s": {"rev-vdW-DF2": [-8.8, -5.2, -2.7], "r²SCAN+rVV10": [-9.2, -5.6, -3.1], "optB88-vdW": [-9.3, -5.7, -3.1], "RPBE": [-13.2, -8.8, -5.8], "range": [4.4, 3.6, 3.1], "range_without_RPBE": [0.5, 0.5, 0.4]}}, "backward": {"rev-vdW-DF2_zero_point_change_to_the_top_eV": 0.02, "rev-vdW-DF2_prefactor_over_the_top_at_300_°C_per_s": "7.5e+12", "log10_rate_constant_per_s": {"rev-vdW-DF2": [3.2, 4.9, 6.1], "r²SCAN+rVV10": [1.0, 3.1, 4.6], "optB88-vdW": [2.7, 4.5, 5.7], "RPBE": [3.4, 5.0, 6.2], "range": [2.4, 1.9, 1.6], "range_without_RPBE": [2.2, 1.8, 1.5]}}, "from_the_gas": {"about": "Of an ideal gas that is trapped at every collision, and then either leaves or takes this step, on 15 sites a nm². It assumes a free way to where the path begins, which may be a ready hole in the layer, so the real chance may be orders of magnitude lower.", "collisions_per_site_and_s_at_10_Pa": [12000.0, 11000.0, 10000.0], "log10_chance_per_collision_if_the_way_in_is_free": {"rev-vdW-DF2": [-17.0, -14.9, -13.4], "r²SCAN+rVV10": [-14.4, -12.7, -11.5], "optB88-vdW": [-16.6, -14.5, -13.1], "RPBE": [-33.3, -28.3, -24.8], "range": [18.9, 15.6, 13.3], "range_without_RPBE": [2.6, 2.2, 1.9]}}}, "in_rev-vdW-DF2": {"apart": {"HCOOH*": "O to 1 Rh", "CHOH*": "C to 2 Rh; O to 1 Rh", "O*": "O to 3 Rh"}, "along_the_path": {"before": {"eV_against_the_top_on_the_structures_mesh": -1.52, "parting_O1–C2_Å": 1.24, "bonded": "no bond to the slab"}, "top": {"eV_against_the_top_on_the_structures_mesh": 0.0, "parting_O1–C2_Å": 1.97, "bonded": "O to 2 Rh; C to 1 Rh"}, "after": {"eV_against_the_top_on_the_structures_mesh": -0.81, "parting_O1–C2_Å": 3.01, "bonded": "O to 3 Rh; C to 1 Rh"}}, "at_the_top": {"bonds_to_the_slab_Å": {"O1–Rh(s)": [2.0, 2.01], "C2–Rh(s)": [2.01]}, "own_bonds_Å": {"C2–H3": 1.09, "C2–O4": 1.29, "O4–H5": 0.99}, "bader_charge_e": -0.31, "bader_charges_e": {"O1": -0.69, "C2": 0.71, "H3": 0.14, "O4": -1.09, "H5": 0.63}, "work_function_eV": {"the_layer_alone": 7.07, "with_it": 6.83}, "wavenumbers_cm-1": "308i 154 230 276 310 405 494 513 615 959 1189 1321 1408 3105 3221", "to_the_nearest_spectators_Å": ["H5–O(l) 1.72", "H3–O(l) 2.00", "O4–O(l) 2.72"], "structure_Å": "O1 0.00 0.00 1.44; C2 0.16 1.91 1.92; H3 1.16 1.71 2.29; O4 -0.59 2.23 2.92; H5 -1.48 2.64 2.74; Rh(s) -1.29 -0.02 -0.08; Rh(s) 1.32 -0.03 -0.08; Rh(s) 0.00 2.31 -0.05; O(l) -2.71 3.83 2.50; O(l) 2.88 0.71 2.47; O(l) -2.82 0.73 2.49"}}, "notes": ["In RPBE the reactant lies above the free molecule at this structure, so barriers and rates from that state mean little there."], "run_times": ["a search for a fragment's layers with the learned potential PET-MAD (104 atoms): 1,546 s on 16 vCPUs (AMD EPYC).", "anneals by molecular dynamics, and relaxations with a learned potential, and not DFT (84 atoms): 80 s on one shared H100.", "relaxations with a learned potential, and not DFT (84 atoms): 2 s on one shared H100.", "rev-vdW-DF2 relaxation of a slab in our DFT code, 4 runs (84 atoms): 51 to 101 s each on 16 vCPUs (AMD EPYC).", "rev-vdW-DF2 single point on a slab in our DFT code, with a search for lower electronic states, 3 runs (84 to 89 atoms): 80 to 956 s each on 16 vCPUs (AMD EPYC, Intel Xeon).", "a search for a fragment's poses with the learned potential PET-MAD (69 atoms): 564 s on 16 vCPUs (AMD EPYC).", "a search for a step's saddles with the learned potential PET-MAD, 2 runs (69 to 89 atoms): 358 to 1,163 s each on 16 vCPUs (AMD EPYC, Intel Xeon).", "a search for a fragment's poses among spectators with the learned potential PET-MAD (89 atoms): 577 s on 16 vCPUs (Intel Xeon).", "rev-vdW-DF2 search for a saddle and its ends in our DFT code, with the learned potential PET-MAD choosing the steps (89 atoms): 2,311 s on 16 vCPUs (Intel Xeon).", "r²SCAN+rVV10 single point on a slab in our DFT code, with a search for lower electronic states, 2 runs (84 to 89 atoms): 171 to 236 s each on 16 vCPUs (AMD EPYC).", "optB88-vdW single point on a slab in our DFT code, with a search for lower electronic states, 2 runs (84 to 89 atoms): 48 to 63 s each on 16 vCPUs (AMD EPYC).", "RPBE single point on a slab in our DFT code, with a search for lower electronic states, 2 runs (84 to 89 atoms): 43 to 154 s each on 16 vCPUs (AMD EPYC, Intel Xeon).", "rev-vdW-DF2 force constants of an adsorbate by finite differences in our DFT code (89 atoms): 729 s on 16 vCPUs (Intel Xeon)."]}